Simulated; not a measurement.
{"formula": "RaCoO3", "space_group": "P6_3/mmc", "property": "Bader charges", "method": {"name": "r²SCAN+U (U = 2.3 eV on Co), with Bader's analysis of the density", "program": "our DFT code", "known_error": "In our tests on over 100 crystals, our DFT code's and VASP's mean charges of an element differed by 0.01 e in the median, and by about 0.3 e at most, in perchlorates, where our DFT code's match a calculation with all the electrons."}, "notes": ["A Bader charge is not an oxidation state: in a salt it's usually smaller, and in an alloy it also counts how the atoms share the space.", "Our own script averages the atoms' charges, and gives any maximum of the density on a bond between two like atoms of a non-metal or metalloid to those atoms.", "The values leave out spin–orbit coupling.", "The remaining notes are on the crystal's structure and ground state.", "One compound that might be among its lowest competing phases, Ra₈Co₇O₂₁ (structure by analogy, space group Fdd2, with 72 atoms in its primitive cell), went uncalculated, so the energy above the hull may be too low.", "Nearly all the compounds of Ra from which the hull is built are copies of like elements' compounds, so a missing competing phase is likelier than usual.", "In our tests on oxides, the gap in r²SCAN with a U missed measured ones by 0.5 eV on average, and was about as often too wide as too narrow.", "r²SCAN+U can choose the wrong magnetic order, or give one to a crystal that really has none."], "caution": "The crystal's structure or ground state is in some doubt; see the notes after the results.", "structure": {"cell": {"a": 5.816, "c": 4.787}, "sites": [["Ra", "2c", "1/3", "2/3", 0.25], ["Co", "2a", 0, 0, 0], ["O", "6h", 0.856, 0.712, 0.25]], "relaxed_in": "r²SCAN+U (U = 2.3 eV on Co)", "starting_structure": "a guess, made by putting other elements into another crystal's structure, with its cell estimated from like compounds, by learned potentials and a fit to DFT's volumes"}, "values": {"mean_charges_e": {"Ra": 1.68, "Co": 1.61, "O": -1.1}, "mean_basin_volumes_Å3": {"Ra": 25.7, "Co": 6.6, "O": 12.6}}, "ground_state": {"method": "r²SCAN+U", "program": "our DFT code", "energy_above_hull_meV_per_atom": 0, "magnetic_order": "antiferromagnetic", "kind_of_order_is_decided_in_this_method": false}, "notes_on_the_results": {"notes": ["The remaining notes are on the crystal's structure and ground state.", "The magnetic order is undecided, since the lowest states are too close to rank with confidence.", "The gap depends on the order: in r²SCAN+U and on the same k-points, another state, with a net moment of 1.0 μB per formula unit, has a gap that is 0.07 eV narrower."]}, "run_times": {"this_property": ["Our DFT code, r²SCAN+U single point with Bader charges (20 atoms, 128 k-points, spin-polarised): 51 s on 16 vCPUs (Intel Xeon)."]}}